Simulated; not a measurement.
{"formula": "Ti5Mn3", "space_group": "P4/mmm", "property": "optical response and colour of a metal", "method": {"name": "r²SCAN", "program": "dft", "known_error": "In our tests on 21 metals, its reflectance near 633 nm missed the measured one by 4 percentage points in the median, but by 19 to 28 in copper, TiN and AuAl₂, and in an earlier test by 38 in VN."}, "notes": ["The spectrum is that of independent particles, without local fields or spin–orbit coupling. The free electrons' damping isn't calculated, but taken as 0.1 eV. The transitions between bands are smeared by 0.1 eV, and their lifetimes, which would smooth peaks and dips, are left out.", "A reflectance is a flat surface's at normal incidence, and the colour is that of its mirror reflection in daylight. They and ε are means over polarisations. The film is free-standing and has that mean ε, and the sunlight is AM1.5G. The sphere is far smaller than the wavelength, and a value for a range is a mean over photon energy. The dip is the lowest clear local minimum from 390 to 750 nm, and its place is only rough.", "These are the figures of the magnetic order that is given, and can change much with that order. The plasma energy and colour can be far off if the moments are false.", "The lowest plasmon is taken as the first energy at which ε₁ rises through zero with an ε₂ under 2, or under 5 if that zero is sharp. The strongest peak of energy loss can lie far higher. Over 8 eV ε₁ often grazes zero, so the plasmon can be many eV wide, and another zero could have counted. Its energy hasn't been tested against measurement.", "The remaining notes are on the crystal's structure and ground state.", "r²SCAN can give a metal moments that are too large, or that the real one lacks, and can choose the wrong order."], "values": {"unscreened_plasma_energy_of_free_electrons_eV": 3.65, "least_unscreened_plasma_energy_over_polarisations_eV": 2.44, "polarisation_of_plasmon_and_onset": "across c", "lowest_plasmon_eV": 9.85, "interband_onset_eV": null, "reflectance_percent": {"450 nm": 53, "550 nm": 53, "633 nm": 54, "650 nm": 55}, "permittivity_at_633_nm": {"ε1": 7.1, "ε2": 26}, "dip_in_reflectance": {"wavelength_nm": 570, "reflectance_percent": 53}, "interband_ε2": {"0.5 eV": 36, "0.75 eV": 31, "1 eV": 30, "1.25 eV": 27, "1.5 eV": 28, "2 eV": 25, "3 eV": 25, "5 eV": 9.4}, "colour_CIELAB": {"L*": 78, "a*": 0, "b*": 0, "C*": 1}, "sunlight_absorbed_by_an_opaque_piece_percent": 44, "daylight_through_a_10_nm_film_percent": 18, "width_of_hyperbolic_range_eV": 0.0, "absorption_of_a_small_sphere_in_water_um2_per_um3": {"400 to 700 nm": 9.2, "700 to 1350 nm": 4.0}, "mean_interband_ε2_from_800_to_2500_nm": 29}, "structure": {"cell": {"a": 3.021, "c": 12.645}, "sites": [["Ti", "1a", 0, 0, 0], ["Ti", "2g", 0, 0, 0.2288], ["Ti", "2h", 0.5, 0.5, 0.3888], ["Mn", "1b", 0, 0, 0.5], ["Mn", "2h", 0.5, 0.5, 0.121]], "relaxed_in": "r²SCAN", "starting_structure": "a calculated one from the Alexandria database"}, "ground_state": {"method": "r²SCAN", "program": "dft", "energy_above_hull_meV_per_atom": 24, "magnetic_order": "ferrimagnetic"}, "notes_on_the_results": {"notes": ["The free electrons' plasma energy is 3.65 eV (4.1 across c and 2.4 along c). The plasmon is given for light polarised across c, where the crystal conducts best. That polarisation's ε₁ first rises through zero at 0.72 eV, but with an ε₂ of 30 that is too damped to count as a plasmon. The lowest zero that is sharp, or has little loss, is the plasmon at 9.85 eV.", "Up to 8 eV, the mean ε₂ of the transitions between bands has a local peak of 4.2 at 7.4 eV. For light polarised across c, the ε₂ of the transitions between bands is already over 1 at 0.3 eV, the lowest energy that is looked at, so no onset is given. A clear window, in which it stays under 1 just above the plasmon, is looked for only where the plasmon lies under 5 eV.", "The absorption of a small sphere of it in water has no strong, clear peak between 0.5 and 5 eV, but rises to 42 μm² per μm³ by 5 eV. The sphere's plasmon needs ε₁ near −3.5 and a small ε₂.", "From 0.42 eV to 0.72 eV, ε₁ is negative for one polarisation and positive for another, and that is the widest of several such stretches. But to count as hyperbolic it has to be larger in size than ε₂ in both, and no such range is 0.05 eV wide. Within that stretch it comes nearest at 0.66 eV, where ε is −6.5 + 29i across c and 8.1 + 44i along c."]}, "run_times": {"this_property": ["r²SCAN single point with independent-particle optics (8 atoms, 768 k-points, 192-point k-mesh for the optics, 132 bands, k·p interpolation between the k-points, spin-polarised): 2.6 min on 4 vCPUs (AMD EPYC)."]}}